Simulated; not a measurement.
{"fragment": "Al(CH3CH(CH2)CH3)", "formula": "AlC4H9", "abbreviations": {"CH3CH(CH2)CH3": "isobutyl, C4H9"}, "face": "Al₃Sc(111)", "about": "Part of a network of reactions for the thermal atomic layer deposition of Al3Sc on itself. The slab was cut from the crystal at rev-vdW-DF2's lattice (a = 4.094 Å), and is 7.3 Å thick, with its lowest 50% of atoms held and Al and Sc outermost. In rev-vdW-DF2 it had the lowest surface energy of 9 endings of 5 low-index faces that aren't polar, each in its smallest cell, at chemical potentials midway between those of the film's equilibria with its two neighbouring solids. In rev-vdW-DF2's tests of this slab with Cl, CO and an adatom, a finer k-mesh than the energies' moved an energy of adsorption by up to 0.03 eV (2.3%), a wider cell (where the site was the same) by 0.04 eV (2.8%), and more held layers by 0.11 eV (7.6%), where the percentages are of those energies' mean size.", "method": "Plane-wave PAW DFT. rev-vdW-DF2 made the structures and vibrations, from starts that learned potentials proposed, and r²SCAN+rVV10, optB88-vdW and RPBE are single points on those structures. optB88-vdW is close kin to rev-vdW-DF2, so their agreement shows little, and RPBE has no dispersion, so it binds large fragments too weakly. A star marks what is adsorbed. Each fragment is alone in its cell on a clean face, where a film that grows is crowded and rough. Energies are electronic, with no zero-point energy unless they say so. The slab is Al48Sc16, with its lowest 32 atoms held, in a cell of 1.16 nm² by 25 Å, with a dipole correction. Its k-mesh is 2×2 shifted for structures and 3×3 shifted for energies, which are extrapolated from a Gaussian smearing of 0.2 eV. Each energy had a search for lower electronic states. rev-vdW-DF2's also tested for a magnet, and the other methods have spin only where it found one. Free molecules and solids were relaxed in rev-vdW-DF2 too, in cells and meshes of their own, and each method has one cutoff for them and the slab. Atoms count as bonded within 1.22 times the sum of their covalent radii plus 0.1 Å, and hollows of different stacking aren't told apart. Wavenumbers are with the slab held still, so by the reduced mass the stretch of a bond to one of its atoms is too low, by up to about half where that atom is much the lighter.", "search": "The learned potential PET-MAD relaxed 112 starts, which were made by docking it at random sites. It then tried 96 changes to the lowest. Another learned potential relaxed 144 more starts. DFT relaxed 5 of the proposed structures.", "known_errors": ["Against 9 binding energies of H, O and small molecules on Ru, Rh and Ir, derived from measurements, the mean absolute error was 0.33 eV (29% of the mean size) in rev-vdW-DF2, 0.49 (43%) in r²SCAN+rVV10, 0.33 (29%) in optB88-vdW and 0.29 (25%) in RPBE. In rev-vdW-DF2, all of them were too strong. RPBE's error is mostly that of NH₃ and two alkanes, which it binds too weakly or not at all. In rev-vdW-DF2, 7 differences between them of over 0.2 eV (0.61 on average) were 25% off, and 100% had the right sign. So rev-vdW-DF2 missed our pass mark (0.2 eV and 25%, with differences under 50% off and 85% right in sign). Trends between faces are barely tested. No measured case had a halogen, a precursor or a large ligand, or was on Mo or a compound.", "In all 26 whole reactions that were checked against tabulated enthalpies (of metal halides, carbonyls and RuO₄), all four methods put the way from the gaseous precursor to the film too far uphill, by a mean 1.6 to 1.9 eV a molecule (47% to 57% of the mean size). Their spread doesn't show this error, and how it's shared among the steps is unknown.", "A random 75 early fragments were searched again, about three times as hard and from another seed. In rev-vdW-DF2 that found a state over 0.1 eV lower (3% of a mean formation energy) in 6 of them, by at most 0.8 eV. The larger ones among them had had about 50 to 65 starts on PET-MAD, where later ones have 112."], "first_starts_that_became_something_else_on_PET-MAD": {"Al* + CH3CH(CH2)CH3*": 1}, "formation_energy_eV": {"reaction": "Al(solid) + 4 CH4(g) → Al(CH3CH(CH2)CH3)* + 3.5 H2(g)", "rev-vdW-DF2": 1.82, "r²SCAN+rVV10": 2.05, "optB88-vdW": 1.67, "RPBE": 2.89, "range": "1.22 eV, 58% of their mean size (0.38 eV without RPBE)", "signs": "agree"}, "in_rev-vdW-DF2": {"bonded": "Al to 3 Al", "bonds_to_the_slab_Å": {"Al1–Al(s)": [2.58, 2.59, 2.61]}, "own_bonds_Å": {"Al1–C2": 1.99, "C2–C5": 1.54, "C5–C7": 1.53, "C5–C11": 1.53}, "bader_charge_e": 0.37, "bader_charges_e": {"Al1": 1.08, "C2": -0.66, "C5": 0.09, "C7": 0.02, "C11": 0.02}, "work_function_eV": {"clean": 4.43, "with_it": 4.08}, "largest_move_of_a_slab_atom_Å": 0.24, "wavenumbers_cm-1": "35 41 56 95 101 168 189 218 234 262 340 363 477 591 649 781 898 934 940 994 1002 1144 1162 1176 1280 1309 1324 1358 1389 1403 1427 1438 1448 2826 2878 2913 2919 2960 2968 2978 3001 3010", "poses_and_their_eV_above_it_on_the_structures_mesh": [["Al to 3 Al", 0.0], ["Al to 3 Al", 0.03]], "structure_Å": "Al1 0.00 0.00 1.70; C2 -0.23 0.22 3.67; H3 0.29 1.16 3.92; H4 0.33 -0.58 4.18; C5 -1.68 0.27 4.18; H6 -1.64 0.52 5.26; C7 -2.37 -1.09 4.04; H8 -3.39 -1.06 4.45; H9 -2.44 -1.39 2.98; H10 -1.81 -1.88 4.57; C11 -2.50 1.36 3.49; H12 -2.00 2.34 3.51; H13 -2.68 1.08 2.43; H14 -3.50 1.47 3.95; Al(s) 0.07 1.82 -0.14; Al(s) 1.67 -0.95 -0.06; Al(s) -1.52 -0.95 -0.15"}, "run_times": ["a search for a fragment's poses with the learned potential PET-MAD (78 atoms): 659 s on 16 vCPUs (AMD EPYC).", "relaxations with a learned potential, and not DFT (78 atoms): 35 s on one shared H100.", "rev-vdW-DF2 relaxation of a slab, 6 runs (64 to 78 atoms): 17 to 155 s each on 16 vCPUs (AMD EPYC).", "rev-vdW-DF2 single point on a slab, with a search for lower electronic states, 3 runs (64 to 78 atoms): 14 to 631 s each on 16 vCPUs (AMD EPYC, Intel Xeon).", "r²SCAN+rVV10 single point on a slab, with a search for lower electronic states, 2 runs (64 to 78 atoms): 59 to 108 s each on 16 vCPUs (AMD EPYC, Intel Xeon).", "optB88-vdW single point on a slab, with a search for lower electronic states, 2 runs (64 to 78 atoms): 23 to 26 s each on 16 vCPUs (AMD EPYC).", "RPBE single point on a slab, with a search for lower electronic states, 2 runs (64 to 78 atoms): 12 to 20 s each on 16 vCPUs (AMD EPYC).", "rev-vdW-DF2 force constants of an adsorbate by finite differences in the DFT code, 3 runs (78 atoms): 223 to 406 s each on 16 vCPUs (AMD EPYC, Intel Xeon)."]}